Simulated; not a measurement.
{"formula": "Ti3Rh4In", "space_group": "Pmma", "property": "optical response and colour of a metal", "method": {"name": "r²SCAN", "program": "dft", "known_error": "In our tests on 21 metals, its reflectance near 633 nm missed the measured one by 4 percentage points in the median, but by 19 to 28 in copper, TiN and AuAl₂, and in an earlier test by 38 in VN."}, "notes": ["The spectrum is that of independent particles, without local fields or spin–orbit coupling. The free electrons' damping isn't calculated, but taken as 0.1 eV. The transitions between bands are smeared by 0.1 eV, and their lifetimes, which would smooth peaks and dips, are left out.", "A reflectance is a flat surface's at normal incidence, and the colour is that of its mirror reflection in daylight. They and ε are means over polarisations. The film is free-standing and has that mean ε, and the sunlight is AM1.5G. The sphere is far smaller than the wavelength, and a value for a range is a mean over photon energy. The dip is the lowest clear local minimum from 390 to 750 nm, and its place is only rough.", "The lowest plasmon is taken as the first energy at which ε₁ rises through zero with an ε₂ under 2, or under 5 if that zero is sharp. The strongest peak of energy loss can lie far higher. Over 8 eV ε₁ often grazes zero, so the plasmon can be many eV wide, and another zero could have counted. Its energy hasn't been tested against measurement."], "caution": "The crystal's structure or ground state is in some doubt; see the notes after the results.", "structure": {"cell": {"a": 8.956, "b": 6.021, "c": 4.507}, "sites": [["Ti", "2a", 0, 0, 0], ["Ti", "2e", 0.25, 0, 0.4678], ["Ti", "2f", 0.25, 0.5, 0.4641], ["Rh", "4h", 0, 0.2369, 0.5], ["Rh", "4k", 0.25, 0.2394, 0.9512], ["In", "2b", 0, 0.5, 0]], "relaxed_in": "r²SCAN", "starting_structure": "a calculated one from the Alexandria database"}, "values": {"unscreened_plasma_energy_of_free_electrons_eV": 2.86, "least_unscreened_plasma_energy_over_polarisations_eV": 1.75, "polarisation_of_plasmon_and_onset": "along a", "lowest_plasmon_eV": 12.11, "interband_onset_eV": null, "reflectance_percent": {"450 nm": 52, "550 nm": 48, "633 nm": 45, "650 nm": 45}, "permittivity_at_633_nm": {"ε1": 9.8, "ε2": 17}, "dip_in_reflectance": {"wavelength_nm": 650, "reflectance_percent": 45}, "interband_ε2": {"0.5 eV": 70, "0.75 eV": 45, "1 eV": 33, "1.25 eV": 27, "1.5 eV": 20, "2 eV": 17, "3 eV": 26, "5 eV": 10}, "colour_CIELAB": {"L*": 75, "a*": 0, "b*": -4, "C*": 4}, "sunlight_absorbed_by_an_opaque_piece_percent": 46, "daylight_through_a_10_nm_film_percent": 23, "width_of_hyperbolic_range_eV": 0.0, "absorption_of_a_small_sphere_in_water_um2_per_um3": {"400 to 700 nm": 8.6, "700 to 1350 nm": 5.7}, "mean_interband_ε2_from_800_to_2500_nm": 36}, "ground_state": {"method": "r²SCAN", "program": "dft", "energy_above_hull_meV_per_atom": 34, "magnetic_order": "none"}, "notes_on_the_results": {"notes": ["The free electrons' plasma energy is 2.86 eV (3.4 along a, 1.7 along b and 3.2 along c). The plasmon is given for light polarised along a, where the crystal conducts best. That polarisation's ε₁ first rises through zero at 1.30 eV, but with an ε₂ of 19 that is too damped to count as a plasmon. The lowest zero that is sharp, or has little loss, is the plasmon at 12.11 eV.", "Up to 8 eV, the mean ε₂ of the transitions between bands has a local peak of 26 at 3.1 eV. For light polarised along a, the ε₂ of the transitions between bands is already over 1 at 0.3 eV, the lowest energy that is looked at, so no onset is given. A clear window, in which it stays under 1 just above the plasmon, is looked for only where the plasmon lies under 5 eV.", "At 633 nm, depending on the polarisation, it reflects 45% along a, 49% along b and 42% along c, a contrast of 7 points.", "The absorption of a small sphere of it in water has no strong, clear peak between 0.5 and 5 eV, but rises to 47 μm² per μm³ by 5 eV. The sphere's plasmon needs ε₁ near −3.5 and a small ε₂.", "From 0.3 eV, the lowest energy that is looked at, to 1.34 eV, ε₁ is negative for one polarisation and positive for another, and that is the widest of several such stretches. But to count as hyperbolic it has to be larger in size than ε₂ in both, and no such range is 0.05 eV wide. Within that stretch it comes nearest at 0.63 eV, where ε is −26 + 57i along a, 24 + 47i along b and −31 + 63i along c.", "The remaining notes are on the crystal's structure and ground state.", "Started from a learned potential's guess instead, DFT relaxes the crystal into another form, with space group P4/mmm and 15.14 Å³ per atom, which is 7 meV per atom lower.", "Another structure of this formula, one built by analogy with a form of Rh₄Zn₃In, in space group R-3m, lies 31 meV per atom below the crystal."]}, "run_times": {"this_property": ["r²SCAN single point with independent-particle optics (16 atoms, 240 k-points, 120-point k-mesh for the optics, 264 bands, k·p interpolation between the k-points): 7.6 min on 4 vCPUs (Intel Xeon)."]}}